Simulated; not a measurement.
{"formula": "Ba3AgF7", "space_group": "Cmcm", "property": "electric field gradients and quadrupole couplings", "method": {"name": "r²SCAN", "program": "dft", "known_error": "In our tests on 74 crystals, 83 quadrupole couplings of various elements lay typically 10% from the measured ones, and within 25% four times in five, though small ones can be far off."}, "notes": ["The gradients are for atoms at rest. Vzz is the tensor's principal value of largest size. A coupling is the size of eQVzz/h, for the isotope's tabulated quadrupole moment Q (Stone, IAEA, INDC(NDS)-0833, 2021). A site's number counts its element's sites in the structure's order.", "The remaining notes are on the crystal's structure and ground state.", "r²SCAN puts Cu's and Ag's filled d levels too high, so such a compound's gap is typically 1 to 2 eV too narrow, and can close."], "caution": "The crystal's structure or ground state is in some doubt; see the notes after the results.", "structure": {"cell": {"a": 12.986, "b": 7.383, "c": 8.133}, "sites": [["Ag", "4a", 0, 0, 0], ["Ba", "4b", 0, 0.5, 0], ["Ba", "8g", 0.2041, 0.1261, 0.25], ["F", "4c", 0, 0.156, 0.25], ["F", "8g", 0.1248, 0.4539, 0.25], ["F", "16h", 0.1472, 0.1992, 0.5616]], "relaxed_in": "r²SCAN", "starting_structure": "a calculated one from the Alexandria database"}, "values": {"sites": {"Ag": {"Vzz_1e21_V_per_m2": 4.46, "asymmetry": 0.75}, "Ba1": {"Vzz_1e21_V_per_m2": 15.0, "asymmetry": 0.35, "Vzz_axis": "at 87° to its shortest bond (to F)", "isotope": "137Ba", "quadrupole_coupling_size_MHz": 85.6, "highest_NQR_line_MHz": 43.7}, "Ba2": {"Vzz_1e21_V_per_m2": -10.5, "asymmetry": 0.67, "Vzz_axis": "towards a neighbouring F", "isotope": "137Ba", "quadrupole_coupling_size_MHz": 60.2, "highest_NQR_line_MHz": 32.3}, "F1": {"Vzz_1e21_V_per_m2": 4.58, "asymmetry": 0.37}, "F2": {"Vzz_1e21_V_per_m2": -2.03, "asymmetry": 0.3}, "F3": {"Vzz_1e21_V_per_m2": -2.41, "asymmetry": 0.79}}}, "ground_state": {"method": "r²SCAN", "program": "dft", "energy_above_hull_meV_per_atom": 79, "magnetic_order": "none"}, "notes_on_the_results": {"notes": ["The remaining notes are on the crystal's structure and ground state.", "The crystal's relaxation moved far from the starting structure."]}, "run_times": {"this_property": ["r²SCAN single point with electric field gradients (22 atoms, 90 k-points): 20 s on 4 vCPUs (AMD EPYC)."]}}